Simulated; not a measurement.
{"what": "One Ar atom of 25 eV hits bare Si(100), with buckled dimers (p(2×2)), after adding 13.5 Cl per nm², along the normal, as an ion from a plasma would", "aimed_at": "a point 0.1 Å from the highest Si atom", "series": "Other records change one of the energy, the projectile, the angle, the aim and the surface.", "method": "Born–Oppenheimer dynamics on r²SCAN forces from plane-wave PAW DFT in VASP, at a cutoff of 400 eV, with the PAW files Si_GW, H_GW, Cl_h and Ar_GW, the Γ point, Gaussian smearing of 0.08 eV and no dipole correction. Our script moved the atoms by velocity Verlet, with a varying time step. The slab was relaxed in r²SCAN, to forces of 0.04 eV/Å, and starts at rest, with no thermal or zero-point motion. The Ar arrives as a neutral atom with 25 eV far from the surface, and stands for an ion that has been neutralised on its way in. The atoms at the slab's back are on weak springs, with friction and a mass of at least 16 daltons, so that they take up the shock as a deep solid would. Atoms over 6.1 Å to the side of the first contact have a weaker friction, which takes up what would have spread sideways, unless the projectile has touched them or they're off their sites. Spin-polarised states are tried as atoms come loose. They're also tried every 70 steps while a bond is broken. Up to 32 more trials come every four steps while a recoil of B, C, N, O, S, Se, Mo or W that has been torn from its bonds has no moment, or has come back with a high spin (when a lower one is tried), and up to 20 of them every ten steps while a bond is broken and there's no spin. A torn recoil counts as loose. If a trial's state is lower, and the atom or group that gains the moment is loose, that gets the difference back as motion, having been pulled back by too high a state. Otherwise the difference is lost. Whatever comes clear of the slab is taken out of the cell, and its energy is corrected for the rest of its way by calculating it and the slab apart. The run ends 60 fs after the last atom had 1 eV or was on its way out, or at a limit of time or steps. It goes on for up to 510 fs after the hardest collision while a halogen, or a projectile heavier than He, is driven in and most of the energy is potential, since it may then rebound. If a bond has changed, an atom other than H is over 2 Å from its place, or the slab has gained or lost an atom, it's then relaxed with its back held, which is a sudden quench. Any fall to another spin state that VASP made by itself, between trials, counts in the total's error.", "surface": "The slab was cut from the bulk crystal, with 7 atomic layers and an H-capped back. The lowest 2 layers and their H are held. The p(2×2) buckling stands in for the real face's closely related c(4×2). The modified layer is the lowest of 16,588 structures that a search on learned potentials tried, of which r²SCAN+rVV10 in our DFT code relaxed and ranked the best. It needn't be the form that a plasma leaves. For this impact it was repeated sideways, to 2 times the area. The cell is Si₁₁₂Cl₃₂H₃₂, over 236 Å², and 14.7 Å thick. Here only 64 atoms count as its back, and the rest are free. Before the impact, as judged by distance, 32 of the cell's 32 Cl atoms are already bonded to the host (as 8 SiCl, 6 SiCl₂ and 4 SiCl₃).", "known_errors": "This is one trajectory, and no yield or mean. The first collision changes smoothly with the aim and the energy, but what leaves and what damage stays can change wholly with a shift of a few tenths of an Å, as a real surface's vibrations would bring. The surface is undamaged, where one under a plasma is soon disordered. The electrons stay in their ground state, so an ion's neutralisation energy and any heating of the electrons are left out. Along the part of its path that lies no more than 1 Å outside the slab, Lindhard and Scharff's formula puts the projectile's loss to them at 1.0 eV (4% of its energy), which is only a rough guide for so slow an atom. The usual cells' sizes and frictions were tested with the learned potential NEP89 and a ZBL repulsion, on 780 impacts of Ar at 25 to 75 eV on 13 surfaces, against cells of about 800 to 1,500 atoms, which for the amorphous ones were wider but no deeper. The projectile's fate was the same in 97%, and the energy that it kept differed by a mean 0.4% of the impact's. Where either cell lost an atom off its top, both lost as many in about 70%. The counts of broken bonds differed by 28% of their mean. This sort of impact hasn't been checked against measurements.", "doubts": ["Some of these results are doubtful; see the notes after them."], "depths": "Depths count down from the host's top, which is the highest atom of its own elements in the slab at rest, outside any loose molecule, and are negative above that. Bonds are judged by distance.", "first_atoms_near_the_line_of_flight_in_r²SCAN": [{"atom": "Cl", "depth_Å": -1.89, "off_the_line_by_Å": 0.83, "bonded_to": "1 Si", "its_shortest_bond_Å": 2.04, "Bader_charge_e": -0.72}, {"atom": "Si", "depth_Å": 0.0, "off_the_line_by_Å": 0.1, "bonded_to": "1 Si and 3 Cl", "its_shortest_bond_Å": 2.04, "Bader_charge_e": 2.16}, {"atom": "Cl", "depth_Å": 0.15, "off_the_line_by_Å": 1.93, "bonded_to": "1 Si", "its_shortest_bond_Å": 2.04, "Bader_charge_e": -0.72}, {"atom": "Cl", "depth_Å": 3.39, "off_the_line_by_Å": 1.68, "bonded_to": "1 Si", "its_shortest_bond_Å": 2.07, "Bader_charge_e": -0.75}], "outcome_in_r²SCAN": "The Ar is reflected, and keeps 2.67 eV (10.7% of its energy). Knocked off the top: SiCl₂. Once relaxed, atoms of the slab that have moved by over 1 Å: 1 Si and 7 Cl (the deepest began 2.9 Å beneath the host's top), of which 2 took a like atom's place (1 with no change of bonds, as when a group turns). The furthest move is 3.80 Å. Bonds between its remaining atoms that are broken: 1 Si–Si and 1 Si–Cl. New ones: 2 Si–Cl (2.05 to 2.06 Å). Still in the cell, but no longer within a bond's length of the slab: SiCl₂.", "the_trajectory_in_r²SCAN": {"fs": 701, "steps": 257, "the_projectile's_greatest_depth_Å": -1.28, "its_closest_approaches_Å": {"Cl": 1.72, "Si": 2.82}, "falls_to_a_lower_electronic_state": ["0.02 eV at 55 fs"], "what_came_clear": [{"what": "Ar", "through": "the top", "clear_after_fs": 167, "kinetic_energy_far_away_eV": 2.67, "degrees_from_the_normal": 42, "turned_by_degrees": 138, "cost_of_the_rest_of_its_way_when_taken_out_eV": 0.02}, {"what": "SiCl₂", "through": "the top", "clear_after_fs": 701, "from_depths_Å": [1.3, 0.5, -1.9], "kinetic_energy_far_away_eV": 1.31, "degrees_from_the_normal": 11, "cost_of_the_rest_of_its_way_when_taken_out_eV": 0.03, "kinetic_energy_of_spinning_and_vibrating_then_eV": 0.12}], "greatest_kinetic_energy_of_one_of_the_slab's_atoms_eV": {"Si": {"in_the_trajectory": 1.66, "from_a_head-on_collision_of_two_free_atoms": 24.24}, "Cl": {"in_the_trajectory": 12.92, "from_a_head-on_collision_of_two_free_atoms": 24.91}}, "where_the_energy_is_at_the_end_eV": {"the_motion_of_all_that_left": 4.11, "the_motion_of_all_that_stayed": 2.69, "potential_energy": 7.17, "taken_up_by_friction": 10.57, "lost_in_changes_of_electronic_state": 0.02, "lost_by_the_total's_error": 0.43}, "some_steps": {"columns": ["fs", "the projectile's depth, Å", "its kinetic energy, eV", "its nearest atom, Å", "the slab's kinetic energy, eV", "the potential energy, eV"], "rows": [[1.2, -5.46, 25.01, "Cl 3.67", 0.0, -0.01], [7.1, -4.81, 24.91, "Cl 3.04", 0.0, 0.09], [13.1, -4.16, 23.93, "Cl 2.43", 0.01, 1.05], [19.3, -3.52, 18.49, "Cl 1.89", 0.55, 5.95], [23.7, -3.14, 11.72, "Cl 1.72", 3.24, 10.09], [29.4, -2.81, 7.37, "Cl 1.90", 10.18, 7.39], [40.7, -2.4, 7.34, "Si 2.85", 13.09, 4.45], [52.4, -2.06, 6.74, "Cl 2.64", 7.86, 10.33], [75.5, -1.64, 6.77, "Cl 2.88", 9.93, 8.16], [98.1, -1.37, 6.54, "Cl 2.60", 6.94, 11.28], [128.4, -1.47, 2.21, "Cl 2.39", 7.93, 14.16], [164.4, -2.39, 2.69, "Cl 4.02", 6.5, 14.38], [206.4, null, null, null, 6.58, 13.76], [668.4, null, null, null, 4.77, 6.84]]}}, "the_hardest_collision": {"about": "The step with the greatest force on the projectile, before anything had left. Its potential energy counts from the slab at rest and the projectile far away, and is a single point in each method on r²SCAN's structures. ", "fs": 23.7, "depth_Å": -3.14, "nearest_atom": "Cl", "distance_Å": 1.72, "r²SCAN_force_eV_per_Å": 27.0, "the_projectile's_kinetic_energy_eV": 11.72, "potential_energy_eV": {"r²SCAN": 10.09, "r²SCAN+rVV10": 10.01, "PBEsol": 9.39, "RPBE": 10.13}, "the_methods'_spread": "0.74 eV, which is 3% of the impact's energy"}, "afterwards": {"about": "The slab was relaxed in r²SCAN to forces of 0.06 eV/Å, which can leave a few tenths of an eV of strain. The lasting energy is that of this slab, and of each atom or group that was taken out, relaxed and at rest, over the untouched slab's and the free projectile's. The other methods' are single points on r²SCAN's structures. One k-point couples the damage to its periodic images, so each method's value includes -0.04 eV, by which a shifted 2×2 mesh changes r²SCAN's on the same structures.", "lasting_energy_eV (negative is downhill)": {"r²SCAN": 4.09, "r²SCAN+rVV10": 4.51, "PBEsol": 4.08, "RPBE": 2.92}, "methods_on_its_sign": "they agree", "starting_places_with_no_like_atom_within_1_Å": "2 Si and 7 Cl", "the_furthest_moves_of_over_1_Å": ["Cl from -0.42 -2.04 -0.16 to -0.46 0.60 2.58", "Si from -0.10 -0.03 0.00 to 1.55 0.88 3.04", "Cl from -3.32 0.78 -0.55 to -5.94 0.00 -2.14", "Cl from -3.53 3.38 -2.88 to -1.58 1.58 -2.03", "Cl from -6.17 0.66 -2.72 to -7.34 2.38 -4.00", "Cl from -5.94 3.43 -0.44 to -4.61 3.00 -1.25", "Cl from 1.90 0.34 -0.15 to 2.45 0.71 1.18", "Cl from 4.16 -4.32 0.01 to 4.09 -5.63 -0.32"]}, "tests": [{"test": "The whole impact again in PBEsol, on the slab relaxed in that at the same lattice", "note": "This one first stopped at 315 fs, and was continued in case a displaced atom had been slow only at its turning point. This one reached its limit at 702 fs, and was continued while something was on its way out, for up to half as long again.", "outcome": "The Ar is reflected, and keeps 2.36 eV (9.4% of its energy). Knocked off the top: Si₂Cl₄. Once relaxed, atoms of the slab that have moved by over 1 Å: 6 Cl (the deepest began 2.9 Å beneath the host's top). The furthest move is 3.04 Å. Bonds between its remaining atoms that are broken: 1 Si–Si and 1 Si–Cl. New ones: 2 Si–Cl (2.05 to 2.08 Å).", "the_projectile's_greatest_depth_Å": -1.14, "the_fastest_recoil_eV": 13.15}, {"test": "The whole impact again in RPBE, on the slab relaxed in that at the same lattice", "outcome": "The Ar is reflected, and keeps 3.21 eV (12.8% of its energy). Knocked off the top: SiCl₂ and SiCl₂. Once relaxed, atoms of the slab that have moved by over 1 Å: 6 Cl (the deepest began 3.0 Å beneath the host's top), of which 1 took a like atom's place. The furthest move is 2.85 Å. Bonds between its remaining atoms that are broken: 1 Si–Si and 1 Si–Cl. New ones: 3 Si–Cl (2.08 to 2.45 Å).", "the_projectile's_greatest_depth_Å": -1.34, "the_fastest_recoil_eV": 13.17}], "starting_structure": {"about": "36 atoms at and beneath the first contact, relaxed in r²SCAN. All places are in Cartesian Å, with x and y from the aim, and z from the host's top. The line of flight crosses x = y = 0 at z = 0.00.", "cell": [[10.872, 10.872, 0.0], [-10.872, 10.872, 0.0], [0.0, 0.0, 28.7]], "r²SCAN_gap_on_these_k-points_eV": 1.6, "atoms": ["Cl -0.66 0.51 1.89", "Cl 4.16 -4.32 0.01", "Si -0.10 -0.03 0.00", "Cl 1.90 0.34 -0.15", "Cl -0.42 -2.04 -0.16", "Cl -3.59 -5.08 -0.44", "Cl -3.59 5.79 -0.44", "Cl 4.93 3.43 -0.44", "Cl -5.94 3.43 -0.44", "Cl -0.95 3.17 -0.55", "Cl -3.32 0.78 -0.55", "Si -1.50 1.35 -1.33", "Cl 2.51 -2.66 -2.31", "Cl 1.87 4.08 -2.48", "Cl -4.24 -2.02 -2.48", "Cl 4.70 0.66 -2.72", "Cl -0.82 -4.85 -2.72", "Cl -0.82 6.02 -2.72", "Cl -6.17 0.66 -2.72", "Cl -3.53 3.38 -2.88", "Cl 1.46 0.85 -3.39", "Cl -1.00 -1.61 -3.39", "Si -2.14 1.99 -3.59", "Si 0.51 4.89 -3.80", "Si -5.04 -0.67 -3.80", "Si 5.83 -0.67 -3.80", "Si 0.51 -5.98 -3.80", "Si 3.45 -3.61 -3.89", "Si -0.84 3.39 -5.00", "Si -3.54 0.69 -5.00", "Si 4.49 -1.98 -5.19", "Si 1.82 -4.64 -5.19", "Si 1.26 0.29 -5.37", "Si -0.44 -1.41 -5.37", "Si 0.39 2.12 -6.54", "Si -2.27 -0.54 -6.54"]}, "notes_on_the_results": {"doubts": ["The run reached its limit of time at 701 fs, while an atom was still fast or loose or might rebound, so more might yet have happened."]}, "run_times": ["r²SCAN relaxation in VASP (176 atoms): 1,213 s on 32 vCPUs (Intel Xeon).", "single points of a free atom or molecule in VASP, in several spin states (r²SCAN), 2 runs (1 to 3 atoms): 32 to 55 s each on 16 vCPUs (AMD EPYC).", "a leg of a r²SCAN trajectory in VASP, 10 runs (177 atoms): 4,919 to 8,610 s each on 32 vCPUs (AMD EPYC, Intel Xeon).", "single points in VASP (r²SCAN, r²SCAN+rVV10, PBEsol, RPBE), 3 runs (173 to 177 atoms): 410 to 1,041 s each on 32 vCPUs (AMD EPYC, Intel Xeon).", "single points of a free atom or molecule in VASP, in several spin states (r²SCAN, r²SCAN+rVV10, PBEsol, RPBE), 2 runs (1 to 3 atoms): 54 to 76 s each on 16 vCPUs (AMD EPYC, Intel Xeon).", "r²SCAN relaxation in VASP, after an impact (173 atoms): 2,887 s on 32 vCPUs (Intel Xeon).", "r²SCAN relaxation in VASP, after an impact (3 atoms): 86 s on 4 vCPUs (Intel Xeon).", "single point in VASP (r²SCAN), 2 runs (173 to 176 atoms): 520 to 1,378 s each on 32 vCPUs (Intel Xeon).", "r²SCAN single point in VASP, with Bader's charges by critic2 (176 atoms): 303 s on 32 vCPUs (Intel Xeon).", "PBEsol relaxation in VASP (176 atoms): 745 s on 32 vCPUs (AMD EPYC).", "single points of a free atom or molecule in VASP, in several spin states (PBEsol), 2 runs (1 to 6 atoms): 13 to 62 s each on 16 vCPUs (AMD EPYC).", "a leg of a PBEsol trajectory in VASP, 8 runs (177 atoms): 2,230 to 7,501 s each on 32 vCPUs (AMD EPYC, Intel Xeon).", "PBEsol relaxation in VASP, after an impact, 2 runs (170 to 176 atoms): 2,982 to 3,083 s each on 32 vCPUs (AMD EPYC).", "RPBE relaxation in VASP (176 atoms): 1,589 s on 32 vCPUs (AMD EPYC).", "single points of a free atom or molecule in VASP, in several spin states (RPBE), 3 runs (1 to 3 atoms): 24 to 38 s each on 16 vCPUs (AMD EPYC).", "a leg of a RPBE trajectory in VASP, 4 runs (177 atoms): 4,342 to 7,316 s each on 32 vCPUs (AMD EPYC, Intel Xeon).", "RPBE relaxation in VASP, after an impact (170 atoms): 1,141 s on 32 vCPUs (AMD EPYC)."]}